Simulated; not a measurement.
{"formula": "KMnW2O8", "space_group": "C2/m", "property": "refractive index and optical absorption", "method": {"name": "r²SCAN+U by independent particles, moved to HSE06's gap, without excitons, local fields, phonons or spin–orbit coupling", "program": "dft", "known_error": "We have no test on magnets, and in our tests on 54 other crystals with direct gaps over 1.2 eV, it missed the refractive index measured below the gap by 3% on average."}, "notes": ["In a magnet one shift for all transitions is crude, and those within an ion's own shell, which colour many such crystals, are missing. If p, d or f levels of W form a band edge, spin–orbit coupling mixes them, which can brighten a weak or forbidden transition, though not one that parity forbids, and can shrink the spread between polarisations.", "The onsets share the error of HSE06's gap. In our tests on 44 magnetic insulators of 3d metals, HSE06 missed the measured gap, mostly an edge of absorption, by 0.7 eV on average, and was usually too wide.", "The remaining notes are on the crystal's structure and ground state.", "In our tests on oxides, the gap in r²SCAN with a U missed measured ones by 0.5 eV on average, and was about as often too wide as too narrow.", "r²SCAN+U can choose the wrong magnetic order, or give one to a crystal that really has none."], "caution": "Some of these results are doubtful; see the notes after them.", "values": {"refractive_index_at_long_wavelengths": 1.82, "electronic_permittivity": 3.31, "refractive_index_at_589_nm": 1.86, "refractive_index_at_589_nm_by_polarisation": {"at 31° from a": 1.83, "along b": 1.87, "at 35° from c": 1.87}, "birefringence_at_long_wavelengths": 0.044, "birefringence_at_589_nm": 0.049, "abbe_number": 31, "onset_of_direct_absorption_at_1_per_μm_eV": 4.28, "onset_above_band_gap_eV": 0.82, "onset_of_direct_absorption_at_10_per_μm_eV": 4.61, "direct_absorption_at_589_nm_per_μm": 0, "efficiency_of_an_ideal_solar_cell_0.5_μm_thick_by_direct_absorption_percent": 0.4}, "structure": {"cell": {"a": 10.054, "b": 5.638, "c": 7.039, "beta": 93.36}, "sites": [["K", "2a", 0, 0, 0], ["Mn", "2c", 0, 0, 0.5], ["W", "4i", 0.3387, 0, 0.2519], ["O", "4i", 0.1757, 0, 0.3313], ["O", "4i", 0.3295, 0, 1.0042], ["O", "8j", 0.0723, 0.2367, 0.6699]], "relaxed_in": "r²SCAN+U (U = 1.7 eV on Mn and 3 eV on W)", "starting_structure": "a calculated one from the Open Quantum Materials Database"}, "ground_state": {"method": "r²SCAN+U", "program": "dft", "energy_above_hull_meV_per_atom": 59, "magnetic_order": "antiferromagnetic"}, "notes_on_the_results": {"notes": ["Every transition is moved up by 1.53 eV, which makes the least direct gap 3.47 eV, as in HSE06. That is also its band gap, to within 0.02 eV.", "The transition across r²SCAN+U's least direct gap is forbidden or nearly so: its Kane energy 2|p|²/m is under 0.01 eV. No transition at that point up to 3.0 eV higher has a mean Kane energy of 1 eV.", "Direct absorption that is under 1 per μm, but can still matter in a thick piece, begins at the least direct gap of 3.47 eV.", "Some polarisation reaches 1 per μm at 3.47 eV, but from 3.66 to 4.26 eV none does, and only at 5.30 eV do they all. The first polarisation lies at 40° from a and the last at 14° from c, 83° apart. In between, the strongest absorption falls back to 0.00 per μm, at 3.83 eV.", "Up to 10 eV, the mean ε₂, smoothed by 0.1 eV, has peaks of 0.79 at 4.7 eV, 0.91 at 5.5 eV and 5.6 at 7.8 eV.", "A weaker band lies below the main absorption, and the onset at 1 per μm may be either's."]}, "run_times": {"this_property": ["HSE06 single point with band energies (24 atoms, 24 k-points, bands at 5 k-points, spin-polarised): 2.1 min on 16 vCPUs (Intel Xeon).", "r²SCAN+U single point with independent-particle optics (24 atoms, 128 k-points, 211 bands, k·p interpolation between the k-points, spin-polarised): 2.7 min on 16 vCPUs (Intel Xeon).", "r²SCAN+U single point with independent-particle optics (24 atoms, 128 k-points, 1 k-point for the optics, 66 empty bands, spin-polarised): 2.0 min on 16 vCPUs (Intel Xeon).", "Together these used 1.8 vCPU-hours."]}}